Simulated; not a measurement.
{"formula": "Cs2Sn2Se2S", "space_group": "C2/m", "property": "Mössbauer parameters", "of": {"nucleus": "119Sn"}, "method": {"name": "r²SCAN+rVV10", "program": "dft", "known_error": "In our tests its isomer shifts missed 27 measured ones by 0.12 mm/s on average, and its splittings were typically a quarter off, and too large for tin(II)."}, "notes": ["The parameters are for atoms at rest. Velocities are for the γ ray of 23.87 keV. The splitting has the sign of eQVzz, for the excited level's tabulated quadrupole moment Q of −132 mb (Stone, IAEA, INDC(NDS)-0833, 2021).", "The isomer shift is against CaSnO₃ or SnO₂, from the density at the nucleus by a straight line that is fitted to the measured shifts of 27 sites. How well it ranks similar crystals hasn't been tested.", "Spin–orbit coupling is left out, which can move the gradients at and beside Sn. In our tests it moved some heavy elements' by next to nothing, and Bi's in Bi₂Se₃ by over half."], "caution": "The crystal's structure or ground state is in some doubt; see the notes after the results.", "structure": {"cell": {"a": 13.968, "b": 4.073, "c": 10.198, "beta": 124.18}, "sites": [["Cs", "4i", 0.457, 0, 0.686], ["Sn", "4i", 0.2153, 0, 0.1093], ["Se", "4i", 0.1978, 0, 0.6748], ["S", "2a", 0, 0, 0]], "relaxed_in": "r²SCAN+rVV10", "starting_structure": "a calculated one from the Alexandria database"}, "values": {"sites": {"Sn": {"isomer_shift_mm_per_s": 2.99, "quadrupole_splitting_mm_per_s": 0.68, "Vzz_1e21_V_per_m2": -8.17, "asymmetry": 0.16, "Vzz_axis": "along c"}}}, "ground_state": {"method": "r²SCAN+rVV10", "program": "dft", "energy_above_hull_meV_per_atom": 38, "magnetic_order": "none"}, "notes_on_the_results": {"notes": ["By Löwdin's projections, Sn's valence shell holds 1.66 s and 1.93 p electrons, of which the p orbital along the axis of Vzz holds 0.74 electrons, and the two across it 0.60 each on average. These counts move charge from anions to cations, so they compare only between sites with like neighbours, and to about 0.03 electron. In our tests an imbalance of under 0.2 electron followed the gradient poorly. In a few test crystals an s electron was worth about +3.6 mm/s of shift, and a p electron −0.4.", "The remaining notes are on the crystal's structure and ground state.", "At its size, the gap in r²SCAN+rVV10 is typically 20 to 40% too narrow, by our tests, and can be under half the real one."]}, "run_times": {"this_property": ["r²SCAN+rVV10 single point with electric field gradients (7 atoms, 180 k-points): 30 s on 4 vCPUs (Intel Xeon).", "r²SCAN+rVV10 single point (7 atoms, 180 k-points): 43 s on 4 vCPUs (Intel Xeon).", "Together these used 4.9 vCPU-minutes."]}}